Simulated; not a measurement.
{"formula": "Ba8Y4CuW3O24", "space_group": "I4/mmm", "property": "relaxed structure and formation energy", "method": {"name": "r²SCAN", "program": "dft", "known_error": "On oxides and halides in our tests, it missed measured formation enthalpies by 0.07 eV per atom and volumes by 1% on average. Its competing phases and elements may have used any of our builds. Put on one zero, their energies agreed within 0.13 meV per atom in nine of ten, but about one magnetic run in fifty ended in another state."}, "notes": ["A learned potential took the relaxation's first steps, and DFT finished it. No distortion of lower symmetry was looked for, except any that an order of spins or orbitals brings, so the crystal may be unstable against one.", "The values with spin–orbit coupling rest on a further run, with no atom moved and the spins started along c. All the others leave it out.", "The hull is built from a list of measured and predicted phases of these elements, in the same method. Most of those were relaxed by a learned potential and then loosely by DFT, which in a few left the potential's cell as it was.", "In our tests the cohesive energies of 22 transition metals missed by 0.4 eV per atom on average, and a compound carries its elements' errors in proportion.", "A label such as Y1 counts that element's sites, in the structure's order.", "Our list of phases has no other structure of this formula, so none was compared.", "The relaxed crystal is itself among the listed phases, one from the Materials Project.", "r²SCAN binds monovalent Cu in oxides too weakly against divalent Cu and the metal, by about 0.1 eV for each Cu atom in our test against measurement. So it makes Cu₂O unstable against CuO and Cu, though the real one is stable.", "r²SCAN can choose the wrong magnetic order, or give one to a crystal that really has none."], "caution": "Some of these results are doubtful; see the notes after them.", "values": {"formation_energy_eV_per_atom": -3.064, "energy_above_hull_meV_per_atom": 23, "cohesive_energy_eV_per_atom": 6.28, "band_gap_eV": 0.66, "density_g_per_cm3": 6.8, "volume_Å3_per_atom": 14.97, "magnetic_order": "antiferromagnetic", "kind_of_order_is_decided_in_this_method": true, "net_moment_μB_per_formula_unit": 0.0, "formation_energy_with_spin_orbit_eV_per_atom": -3.06, "band_gap_with_spin_orbit_eV": 0.63, "dimensions_of_bonding": 3, "is_polar": false, "nearest_neighbours_Å": {"W–O": 1.9, "Cu–O": 2.03, "Y–O": 2.1, "Ba–O": 2.76}, "neighbours": {"Ba": "12 O at 2.76 to 3.18 Å [BaO₁₂ cuboctahedron]", "Y1 and Y2": "6 O at 2.10 to 2.32 Å [YO₆ octahedron]", "Cu": "6 O (4 at 2.03 and 2 at 2.31 Å) [CuO₆ octahedron, uneven bonds]", "W1 and W2": "6 O at 1.90 to 1.96 Å [WO₆ octahedron]", "O1": "1 Y at 2.10 Å, 1 Cu at 2.31 Å and 4 Ba at 2.76 Å", "O2, O3, O5 and O6": "1 W at 1.90 to 1.96 Å, 1 Y at 2.24 to 2.32 Å and 4 Ba at 2.98 to 3.18 Å", "O4": "1 Cu at 2.03 Å, 1 Y at 2.16 Å and 4 Ba at 2.80 Å"}, "shortest_distances_of_other_pairs_Å": {"Ba–Cu": 3.41, "Ba–Y": 3.59, "Ba–W": 3.72, "Ba–Ba": 3.88}, "lowest_mixture_of_other_formulas": [{"formula": "Ba6Y2W3O18", "space_group": "R-3m", "share_of_atoms": 0.483, "formation_energy_eV_per_atom": -3.132, "structure_is_by_analogy": true}, {"formula": "Ba3Y2WO9", "space_group": "P-3m1", "share_of_atoms": 0.375, "formation_energy_eV_per_atom": -3.266, "structure_is_by_analogy": true}, {"formula": "Ba4YCu3O9", "space_group": "Pm-3n", "share_of_atoms": 0.057, "formation_energy_eV_per_atom": -2.271, "structure_is_from": "the Materials Project"}, {"formula": "BaY2CuO5", "space_group": "Pnma", "share_of_atoms": 0.045, "formation_energy_eV_per_atom": -2.987, "structure_is_from": "the Materials Project"}, {"formula": "Ba2YCu3O6", "space_group": "P4/mmm", "share_of_atoms": 0.04, "formation_energy_eV_per_atom": -2.131, "structure_is_from": "the Materials Project"}], "energy_above_that_mixture_meV_per_atom": 23}, "structure": {"cell": {"a": 8.372, "c": 17.082}, "sites": [["Ba", "16m", 0.2319, 0.2319, 0.1183], ["Y", "4c", 0, 0.5, 0], ["Y", "4e", 0, 0, 0.2579], ["Cu", "2a", 0, 0, 0], ["W", "2b", 0, 0, 0.5], ["W", "4d", 0, 0.5, 0.25], ["O", "4e", 0, 0, 0.1352], ["O", "4e", 0, 0, 0.3888], ["O", "8g", 0, 0.5, 0.1355], ["O", "8i", 0.2424, 0, 0], ["O", "8j", 0.2692, 0.5, 0], ["O", "16n", 0, 0.2712, 0.2537]], "relaxed_in": "r²SCAN", "before_relaxation": {"source": "a calculated one from the Materials Project", "space_group": "I4/mmm", "cell": {"a": 8.494, "c": 17.302}, "sites": [["Ba", "16m", 0.2311, 0.2311, 0.1179], ["Y", "4c", 0, 0.5, 0], ["Y", "4e", 0, 0, 0.257], ["Cu", "2a", 0, 0, 0], ["W", "2b", 0, 0, 0.5], ["W", "4d", 0, 0.5, 0.25], ["O", "4e", 0, 0, 0.1343], ["O", "4e", 0, 0, 0.3878], ["O", "8g", 0, 0.5, 0.1351], ["O", "8i", 0.2437, 0, 0], ["O", "8j", 0.268, 0.5, 0], ["O", "16n", 0, 0.27, 0.2517]]}}, "notes_on_the_results": {"notes": ["Through its 12 O, Ba shares faces with 6 Ba, 4 Y, 1 Cu and 3 W, and corners with 12 Ba. Through its 6 O, Y1 shares faces with 8 Ba, and corners with 2 Cu and 4 W. Through its 6 O, Y2 shares faces with 8 Ba, and corners with 1 Cu and 5 W. Through its 6 O, Cu shares faces with 8 Ba, and corners with 6 Y. Through its 6 O, each W shares faces with 8 Ba, and corners with 6 Y.", "The formation energy is relative to bcc Ba, hcp Y (ferromagnetic in r²SCAN, unlike the real metal; the moments lower that metal by about 40 meV per Y atom), fcc Cu, bcc W and O₂ molecules.", "Whether the band gap is direct is left open, since the calculated cell, of 80 atoms, is nearly 8 copies of a smaller one, whose bands it folds together.", "Without a U, the gap in r²SCAN of a compound with moments on an open d shell can be several times too narrow."]}, "run_times": {"relaxation_and_ground_state": ["The learned potential PET-MAD, first guess at the structure, which DFT may not use (40 atoms): 18 s on 4 vCPUs (AMD EPYC).", "r²SCAN single point, 7 runs (spin-polarised): from 15 s (40 atoms, 32 k-points, light settings) to 1.9 min (80 atoms, 64 k-points) on 16 vCPUs, summing to 6.0 min.", "r²SCAN single point, 2 runs (40 atoms, spin-polarised): 87 s (128 k-points) and 3.4 min (75 k-points) on 4 vCPUs (AMD EPYC).", "r²SCAN relaxation (40 atoms, 32 k-points, spin-polarised, 7 steps): 35 s on 16 vCPUs (AMD EPYC).", "r²SCAN single point (40 atoms, 32 k-points, light settings): 27 s on 4 vCPUs (AMD EPYC).", "r²SCAN single point with band energies, 3 runs (80 atoms, spin-polarised): from 82 s (16 k-points, bands at 12 k-points) to 3.4 min (64 k-points, bands at 32 k-points) on 16 vCPUs (AMD EPYC), summing to 7.7 min.", "r²SCAN+SOC single point with band energies (80 atoms, 16 k-points, bands at 12 k-points): 6.0 min on 16 vCPUs (AMD EPYC).", "Together these used 5.8 vCPU-hours."]}}